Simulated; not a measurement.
{"formula": "NaYCu2P2", "space_group": "P-3m1", "property": "optical response and colour of a metal", "method": {"name": "r²SCAN", "program": "dft", "known_error": "In our tests on 21 metals, its reflectance near 633 nm missed the measured one by 4 percentage points in the median, but by 19 to 28 in copper, TiN and AuAl₂, and in an earlier test by 38 in VN."}, "notes": ["The spectrum is that of independent particles, without local fields or spin–orbit coupling. The free electrons' damping isn't calculated, but taken as 0.1 eV. The transitions between bands are smeared by 0.1 eV, and their lifetimes, which would smooth peaks and dips, are left out.", "A reflectance is a flat surface's at normal incidence, and the colour is that of its mirror reflection in daylight. They and ε are means over polarisations. The film is free-standing and has that mean ε, and the sunlight is AM1.5G. The sphere is far smaller than the wavelength, and a value for a range is a mean over photon energy. The dip is the lowest clear local minimum from 390 to 750 nm, and its place is only rough.", "r²SCAN puts the filled d bands of Cu too high, so any transitions from them begin too low, in a true metal by some tenths of an eV.", "The lowest plasmon is taken as the first energy at which ε₁ rises through zero with an ε₂ under 2, or under 5 if that zero is sharp. The strongest peak of energy loss can lie far higher."], "structure": {"cell": {"a": 3.967, "c": 7.889}, "sites": [["Na", "1a", 0, 0, 0], ["Y", "1b", 0, 0, 0.5], ["Cu", "2d", "1/3", "2/3", 0.2561], ["P", "2d", "1/3", "2/3", 0.7293]], "relaxed_in": "r²SCAN", "starting_structure": "a calculated one, made by putting other elements into a structure from the Materials Project or the Crystallography Open Database and relaxing it with the learned potential PET-OMat"}, "values": {"unscreened_plasma_energy_of_free_electrons_eV": 2.33, "least_unscreened_plasma_energy_over_polarisations_eV": 1.46, "polarisation_of_plasmon_and_onset": "across c", "lowest_plasmon_eV": 0.75, "interband_onset_eV": null, "width_of_clear_window_above_plasmon_eV": 0.52, "reflectance_percent": {"450 nm": 32, "550 nm": 46, "633 nm": 45, "650 nm": 44}, "permittivity_at_633_nm": {"ε1": 16, "ε2": 15}, "dip_in_reflectance": {"wavelength_nm": 420, "reflectance_percent": 31}, "interband_ε2": {"0.5 eV": 0.28, "0.75 eV": 0.81, "1 eV": 0.83, "1.25 eV": 1.3, "1.5 eV": 4.9, "2 eV": 16, "3 eV": 7.4, "5 eV": 6.6}, "colour_CIELAB": {"L*": 73, "a*": -4, "b*": 15, "C*": 15}, "sunlight_absorbed_by_an_opaque_piece_percent": 63, "daylight_through_a_10_nm_film_percent": 28, "width_of_hyperbolic_range_eV": 0.25, "absorption_of_a_small_sphere_in_water_um2_per_um3": {"400 to 700 nm": 13, "700 to 1350 nm": 1.6}, "mean_interband_ε2_from_800_to_2500_nm": 1.5}, "ground_state": {"method": "r²SCAN", "program": "dft", "energy_above_hull_meV_per_atom": 0, "magnetic_order": "none"}, "notes_on_the_results": {"notes": ["The free electrons' plasma energy is 2.33 eV (2.7 across c and 1.5 along c). The plasmon is given for light polarised across c, where the crystal conducts best. With the transitions between bands, the lowest plasmon lies at 0.75 eV, where that polarisation's ε₁ rises through zero and ε₂, with the free electrons' part, is 1.8. By axis, the lowest plasmons are: 0.75 eV across c and none under 8 eV (a zero at 0.40 eV is too damped) along c.", "Up to 8 eV, the mean ε₂ of the transitions between bands has local peaks of 1.1 at 0.9 eV, 18 at 2.1 eV, 13 at 3.9 eV and 8.4 at 5.5 eV. For light polarised across c, the ε₂ of the transitions between bands is already over 1 at 0.3 eV, the lowest energy that is looked at, so no onset is given. But it falls under 1 higher up. Counting only energies below 5 eV, it stays there longest from 0.47 eV, and that stretch ends at 1.27 eV. It stays under 1 from the plasmon up to 1.27 eV, which is a clear window of 0.52 eV.", "At 633 nm, depending on the polarisation, it reflects 47% across c and 41% along c, a contrast of 6 points.", "Between 0.5 and 5 eV, a small sphere of it in water absorbs with its most prominent peak at 0.68 eV, where its cross-section for each volume is 20 μm² per μm³ and ε is −3.0 + 2.3i for the polarisation that absorbs most. By 5 eV that cross-section has risen further, to 52. The sphere's plasmon needs ε₁ near −3.5 and a small ε₂.", "From 0.44 eV to 0.69 eV the crystal is hyperbolic: ε₁ is negative for one polarisation and positive for another, and in both larger in size than ε₂. The loss matters least at 0.51 eV, where ε is −17 + 5.4i across c and 5.4 + 1.6i along c. Its lower end is set by the positive ε₁, and just beyond it ε is 1.9 + 2.6i along c. Its upper end is set by the negative ε₁, and just beyond it ε is −2.0 + 2.2i across c."]}, "run_times": {"this_property": ["r²SCAN single point with independent-particle optics (6 atoms, 726 k-points, 73 bands, k·p interpolation between the k-points): 23 s on 4 vCPUs (AMD EPYC)."]}}